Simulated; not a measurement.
{"formula": "LaSb", "space_group": "Fm-3m", "property": "the gap and the moments in HISS, a hybrid with two range separations", "method": {"name": "a middle-range hybrid, starting from the crystal as relaxed in r²SCAN+rVV10", "program": "dft", "run_in": "HISS", "in_general": "HISS has exact exchange only at middle range (Lucero et al., 2012). Spin–orbit coupling and zero-point motion are left out. Allowing for those, in our tests it usually beat HSE06 in main-group semiconductors above 1.5 eV (tetrahedral ones mostly within 0.3), copper and silver halides, and wide-gap ionic crystals, though there it stays too narrow. Narrower gaps were too wide, and transition-metal oxides' by up to 3 eV. The DFT code gives the levels and the moments, and our own scripts find the band edges among them.", "caveats": ["The authors of HISS fitted its three parameters partly to the band gaps of a small set of solids, and this crystal may have been among them."]}, "notes": ["The DFT code calculated the crystal as relaxed in r²SCAN+rVV10, with no atom moved, in HISS, which has exact exchange only at middle range, on PBE: at most 36%, where two electrons are 0.8 Å apart, and none where they meet or are far apart.", "The ground state has no moments and none were allowed here, so a gap that needs them would be missed."], "values": {"band_gap_by_HISS_in_eV": 0, "excess_of_the_least_direct_gap_over_the_band_gap_by_HISS_in_eV": null}, "structure": {"cell": {"a": 6.532}, "sites": [["La", "4a", 0, 0, 0], ["Sb", "4b", 0.5, 0.5, 0.5]], "relaxed_in": "r²SCAN+rVV10", "starting_structure": "a measured one from the Crystallography Open Database"}, "notes_on_the_results": {"notes": ["Band gap (HISS): none, as the valence and conduction bands overlap, by at least 0.22 eV.", "Band gap (r²SCAN+rVV10): none, as the valence and conduction bands overlap, by at least 0.21 eV. The density of states at the Fermi level, averaged over about 0.1 eV, is 0.07 per eV per atom."]}, "run_times": {"this_calculation": ["HISS single point (2 atoms, 6×6×6 k-mesh): 6 s on 16 vCPUs (AMD EPYC)."]}}